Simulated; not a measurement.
{"formula": "PbZrO4", "space_group": "I4_1md", "property": "spin–orbit splittings at the band edges", "method": {"name": "r²SCAN with spin–orbit coupling", "program": "dft", "known_error": "In our tests on 11 semiconductors with no atom heavier than tellurium, r²SCAN's split-off energies were typically 5% under the measured ones (in Carrier and Wei, arXiv:cond-mat/0403409), while its gaps are usually too narrow, and its spin splittings have had only one test against measurement (Sakano et al., arXiv:1205.3005)."}, "notes": ["The bands, and so the gap, were made self-consistent with spin–orbit coupling, with no atom moved.", "The remaining notes are on the crystal's structure and ground state.", "The gap in r²SCAN is typically 20 to 30% too narrow, by our tests."], "caution": "Some of these results are doubtful; see the notes after them.", "values": {"r²SCAN_gap_without_the_coupling_eV": 1.31, "r²SCAN_gap_with_the_coupling_eV": 1.34, "valence_top_at": "Γ", "conduction_bottom_at": "Γ", "valence_spin_splitting_meV": 0, "valence_spin_splitting_coefficient_α_eV_Å": "under 0.05", "conduction_spin_splitting_meV": 0, "conduction_spin_splitting_coefficient_α_eV_Å": 0.1}, "structure": {"cell": {"a": 6.94, "c": 6.709}, "sites": [["Pb", "4a", 0, 0, 0], ["Zr", "4a", 0, 0, 0.4937], ["O", "8b", 0, 0.3033, 0.5061], ["O", "8b", 0, 0.3074, 0.9905]], "relaxed_in": "r²SCAN", "starting_structure": "a calculated one from the Alexandria database"}, "ground_state": {"method": "r²SCAN", "program": "dft", "energy_above_hull_meV_per_atom": 67, "magnetic_order": "none"}, "notes_on_the_results": {"notes": ["r²SCAN's gap with the coupling, 1.34 eV, is well under HSE06's with spin–orbit coupling, 2.30, which can make the spin splittings many times too large.", "Without the coupling, neither edge is a threefold level that lies clear of the other bands, so no split-off energy is given.", "Spins at the valence edge: the band's two branches lie within 1 meV of each other. Near Γ they have no splitting that is linear in k, or one with a coefficient under 0.05 eV Å.", "Spins at the conduction edge: the band's two branches lie within 1 meV of each other. Near Γ they part by 2αk, with a linear coefficient α of 0.10 eV Å across [0 0 1] and next to nothing along it. The spins circle round the point at right angles to k, in Rashba's pattern. Their component along any one axis makes up at most 50% of their squared length, with each direction of k weighted by its splitting squared. Rashba's pattern makes up 100% of the spins' squared length, with the same weights.", "The remaining notes are on the crystal's structure and ground state.", "Another structure of this formula, one built by analogy with a form of ZrGeO₄, in space group I4_1/a, lies 20 meV per atom below the crystal."]}, "run_times": {"this_property": ["r²SCAN+SOC single point with band energies (12 atoms, 4×4×4 k-mesh, with a search for the band edges over many further k-points): 19 s on 16 vCPUs (AMD EPYC)."]}}